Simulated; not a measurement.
{"formula": "InGaO3", "space_group": "P6_3/mmc", "property": "point defect", "of": {"defect": "Ga on In's site"}, "method": {"name": "r²SCAN supercell at one k-point, searched from several starting structures in PBEsol, corrected for its size, and set against HSE06's band edges, with the energies of the states that are stable or nearly so from a larger supercell of 190 atoms", "program": "VASP 6.6.1, with our DFT code for the band edges and the permittivity, and pydefect 0.10.1 for the correction", "known_error": "This sort of defect wasn't checked systematically, but donors' levels deeper than 0.1 eV were 0.4 eV from measured ones on average, and anion vacancies' 0.6 eV; formation energies were 0.5 eV off for Schottky and Frenkel pairs, nearly all in halides, and a like calculation of neutral oxygen vacancies was 0.8 eV off; those tests had no larger supercell."}, "notes": ["Charges from +2 to −2 were calculated, in a supercell of 90 atoms whose images lie 10.0 Å apart. There, at one mean-value k-point, away from Γ, VASP relaxed 19 defect structures with PBEsol, and then, with r²SCAN, the best at each charge that the defect held. A relaxation stops, often at its first step in the second functional, once it is predicted to gain under 4 meV more in the first or 8 meV in the second, and that gain is counted. One that runs out of steps may have up to 50 meV left. The size correction (after Kumagai and Oba) uses a static permittivity of 9.6 to 16.1 by axis.", "O₂ is taken as no richer than at 1000 K and 1 bar, and all else is at 0 K.", "An electron that might trap itself beside it wasn't sought. Only the nearest neighbours are listed, so longer bonds may be left out. HSE06 often makes so wide a gap too narrow, by a few tenths of an eV or, in the widest, by over 2 eV, so levels may lie further from one edge or both than is given, and one just inside the true gap may be missed. The edges' error also passes into the formation energies of charged states, and of those with a shallow or localised carrier.", "The remaining notes are on the crystal's structure and ground state.", "The gap of an oxide of Zn, Cd, In or tetravalent Sn in r²SCAN is often half the real one."], "caution": "Some of these results are doubtful; see the notes after them.", "structure": {"cell": {"a": 3.321, "c": 12.045}, "sites": [["In", "2a", 0, 0, 0], ["Ga", "2c", "1/3", "2/3", 0.25], ["O", "2b", 0, 0, 0.25], ["O", "4f", "1/3", "2/3", 0.0875]], "relaxed_in": "r²SCAN", "starting_structure": "a measured one from the Crystallography Open Database"}, "values": {"host_band_gap_eV": 3.28, "stable_charges": [0], "transition_levels": [], "formation_energy_with_fermi_level_at_valence_band_top_eV": {"0": 0.34}, "formation_energy_with_fermi_level_in_mid_gap_eV": 0.34, "growth_for_these_energies": {"favours_the_defect": "most", "chemical_potentials_from_elements_at_0_K_eV": {"Ga": -0.58, "In": 0.0}, "in_equilibrium_with": ["solid Ga₂O₃ from the Materials Project"]}, "opposite_growth": {"chemical_potentials_from_elements_at_0_K_eV": {"Ga": -0.6, "In": 0.0}, "in_equilibrium_with": ["solid In₂O₃ from the Materials Project"], "adds_to_formation_energy_eV": 0.02}}, "ground_state": {"method": "r²SCAN", "program": "our DFT code", "energy_above_hull_meV_per_atom": 0, "magnetic_order": "none"}, "notes_on_the_results": {"notes": ["Aligned by the mean electrostatic potential, HSE06's valence-band top lies 0.80 eV below r²SCAN's, and its conduction-band bottom 0.25 eV above r²SCAN's, whose gap is 2.22 eV with the supercell's settings. Unless it is said below, a deep level stays put while those edges move, so its depth changes by that edge's shift.", "With r²SCAN, VASP also relaxed the states that are stable or nearly so in a larger supercell, of 190 atoms whose images lie 13.8 Å apart, and corrected them likewise. That changed their energies by −0.06 eV at +1 with the hole trapped and −0.01 eV at 0. The results include those changes, while the structures, the relaxation that follows a capture and any other state's energy are the first cell's. Counting from the valence-band top, the first cell alone gave (+1/0) at 0.58 eV. Not all of that is settled.", "At a charge of 0, it has 6 O at 2.05 Å, where In had 6 O at 2.19 Å. At a charge of +1 the defect has the localised hole. 70% of its orbital is on one O. The O's 3 bonds to Ga, of 1.92 Å, lengthen by 0.09 Å.", "At a charge of +2 it or the atoms near it can rearrange, but the best such structure that was found misses being stable by 0.62 eV where it comes nearest: it has 6 O at 1.89 to 2.18 Å, where In had 6 O at 2.19 Å, and lies 0.4 Å off the site, and 2 O atoms have moved 0.9 Å off their sites, and two O have formed a bond of 1.53 Å.", "The following capture's numbers are only for information, and aren't settled, since the energy of one of its two charges isn't. At a charge of +1 the defect can capture an electron from the conduction-band bottom, which frees 2.65 eV. The atoms then move, by 2.1 amu^½ Å in mass-weighted distance, and give 0.91 eV to phonons, so the emission peaks at 1.75 eV. Of that relaxation, 0.25 eV is the correction for the cell's size, mostly for the ions' polarisation beyond it. The motion and its forces are only those within the cell. By the forces that set off that motion, the phonons' mean energy is 55 meV, and so the Huang–Rhys factor is 17. That makes the band 0.52 eV wide at half its height in the cold, and 0.59 eV at 300 K. The two states' parabolas cross 0.84 eV up, which is the classical barrier to capture without light. Any error in HSE06's gap passes into these energies.", "A hole traps itself beside it by 0.63 eV, and in the perfect crystal by 0.58 eV, so the defect hardly binds it, and the energy and levels at a charge of +1 aren't counted.", "These numbers aren't settled, and are only for information. With the Fermi level at the valence-band top, the formation energy came out at 0.33 eV at a charge of +2 and −0.29 eV at +1. A localised carrier's energy is from an orbital of the distorted cell without it, and moves with its band edge from r²SCAN to HSE06. Counted from the valence-band top, the runs put the level (+1/0) at 0.63 eV."]}, "run_times": {"this_property": ["Our DFT code, r²SCAN single point (10 atoms, 98 k-points): 6 s on 4 vCPUs (Intel Xeon Platinum 8259CL).", "Our DFT code, HSE06 single point with band energies (10 atoms, 98 k-points, bands at 5 k-points): 22 s on 16 vCPUs (AMD EPYC).", "Our DFT code, r²SCAN single point with band energies (10 atoms, 243 k-points, bands at 4 k-points): 4 s on 4 vCPUs (AMD EPYC 9R05).", "Our DFT code, r²SCAN DFPT Γ-point phonons, permittivity and Born charges with their ground state (10 atoms, 192 k-points, further k-points of its own for the field's response): 4 s on one H100 GPU.", "pydefect, finite-size charge corrections, 20 runs: 2 to 7 s each on 4 vCPUs (AMD EPYC), summing to 51 s.", "Its runs, timed or not, include those on the perfect crystal, and any on an element, but not those behind its hull of competing phases."]}}